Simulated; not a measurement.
{"formula": "Y2Ni3AlGe4", "space_group": "P-4m2", "property": "relaxed structure and formation energy", "method": {"name": "r²SCAN", "program": "dft", "known_error": "On alloys and other crystals with few anions or none in our tests, it missed measured formation enthalpies by 0.05 eV per atom and volumes by 1.5% on average. Its competing phases and elements may have used any of our builds. Put on one zero, their energies agreed within 0.13 meV per atom in nine of ten, but about one magnetic run in fifty ended in another state."}, "notes": ["A learned potential took the relaxation's first steps, and DFT finished it. No distortion of lower symmetry was looked for, except any that an order of spins or orbitals brings, so the crystal may be unstable against one.", "The hull is built from a list of measured and predicted phases of these elements, in the same method. Most of those were relaxed by a learned potential and then loosely by DFT, which in a few left the potential's cell as it was.", "In our tests the cohesive energies of 22 transition metals missed by 0.4 eV per atom on average, and a compound carries its elements' errors in proportion.", "The states at the Fermi level are averaged over about 0.1 eV.", "A label such as Ni1 counts that element's sites, in the structure's order.", "The formation energy is relative to hcp Y (ferromagnetic in r²SCAN, unlike the real metal; the moments lower that metal by about 40 meV per Y atom), ferromagnetic fcc Ni, fcc Al and diamond Ge.", "Our list of phases has no other structure of this formula, so none was compared."], "values": {"formation_energy_eV_per_atom": -0.694, "energy_above_hull_meV_per_atom": 37, "cohesive_energy_eV_per_atom": 4.83, "band_gap_eV": 0.0, "states_at_fermi_level_per_eV_per_atom": 0.34, "unenhanced_sommerfeld_coefficient_mJ_per_K2_per_mol_of_atoms": 0.8, "density_g_per_cm3": 6.83, "volume_Å3_per_atom": 16.32, "magnetic_order": "none", "dimensions_of_bonding": 3, "is_polar": false, "nearest_neighbours_Å": {"Ni–Ge": 2.32, "Al–Ge": 2.51, "Y–Ge": 3.05}, "neighbours": {"Y": "8 Ge (4 at 3.05 and 4 at 3.16 Å), 6 Ni (4 at 3.06 and 2 at 3.33 Å) and 2 Al at 3.33 Å", "Ni1": "4 Ge at 2.51 Å, 4 Al at 2.83 Å and 4 Y at 3.33 Å", "Ni2": "5 Ge (1 at 2.32 and 4 at 2.37 Å) and 4 Y at 3.06 Å", "Al": "4 Ge at 2.51 Å, 4 Ni at 2.83 Å and 4 Y at 3.33 Å", "Ge1 and Ge2": "4 Ni at 2.37 Å, 4 Ge at 2.83 Å and 4 Y at 3.16 Å [distorted cuboctahedron]", "Ge3": "3 Ni (1 at 2.32 and 2 at 2.51 Å), 2 Al at 2.51 Å and 4 Y at 3.05 Å"}, "shortest_distances_of_other_pairs_Å": {"Ni–Ni": 3.79, "Y–Y": 4.0, "Al–Al": 4.0}, "lowest_mixture_of_other_formulas": [{"formula": "YNiGe2", "space_group": "Cmcm", "share_of_atoms": 0.8, "formation_energy_eV_per_atom": -0.745, "structure_is_from": "the Materials Project"}, {"formula": "NiAl", "space_group": "Pm-3m", "share_of_atoms": 0.2, "formation_energy_eV_per_atom": -0.676, "structure_is_from": "the Materials Project"}], "energy_above_that_mixture_meV_per_atom": 37}, "structure": {"cell": {"a": 3.997, "c": 10.215}, "sites": [["Y", "2g", 0, 0.5, 0.2607], ["Ni", "1a", 0, 0, 0], ["Ni", "2g", 0, 0.5, 0.6239], ["Al", "1b", 0.5, 0.5, 0], ["Ge", "1c", 0.5, 0.5, 0.5], ["Ge", "1d", 0, 0, 0.5], ["Ge", "2g", 0, 0.5, 0.8512]], "relaxed_in": "r²SCAN", "before_relaxation": {"source": "a calculated one from the Alexandria database", "space_group": "P-4m2", "cell": {"a": 4.034, "c": 10.282}, "sites": [["Y", "2g", 0, 0.5, 0.2596], ["Ni", "1a", 0, 0, 0], ["Ni", "2g", 0, 0.5, 0.6251], ["Al", "1b", 0.5, 0.5, 0], ["Ge", "1c", 0.5, 0.5, 0.5], ["Ge", "1d", 0, 0, 0.5], ["Ge", "2g", 0, 0.5, 0.8516]]}}, "notes_on_the_results": {"notes": ["No lower state came from starting with parallel or opposed spins."]}, "run_times": {"relaxation_and_ground_state": ["The learned potential PET-OMat, first guess at the structure, which DFT may not use (10 atoms): 10 s on 4 vCPUs (AMD EPYC).", "r²SCAN single point, 11 runs: from 11 s (10 atoms, 200 k-points, light settings) to 55 s (20 atoms, 98 k-points, spin-polarised, light settings) on 4 vCPUs (AMD EPYC), summing to 4.4 min.", "r²SCAN single point (20 atoms, 100 k-points, spin-polarised, light settings): 25 s on 16 vCPUs (AMD EPYC).", "r²SCAN relaxation, 2 runs (10 atoms): 17 s (256 k-points, 5 steps) and 19 s (588 k-points, 6 steps) on 16 vCPUs (AMD EPYC).", "r²SCAN single point with band energies (10 atoms, 294 k-points, bands at 149 k-points): 13 s on 16 vCPUs (AMD EPYC).", "Together these used 38 vCPU-minutes."]}}